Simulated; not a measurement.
{"formula": "ScAuPb", "space_group": "F-43m", "property": "refractive index and optical absorption", "method": {"name": "r²SCAN with spin–orbit coupling, by independent particles, with the shift that would give HSE06's gap without the coupling, and without excitons, local fields or phonons", "program": "dft", "known_error": "In our tests it missed 15 measured gaps of compounds of Tl, Pb or Bi by 0.4 eV on average, mostly too low, and eight refractive indices were 4% too high."}, "notes": ["Each transition is smeared by 0.1 eV, which limits how well an onset is placed.", "The remaining notes are on the crystal's structure and ground state.", "Without spin–orbit coupling, the gap in r²SCAN of a compound of Pb, Bi or Po can be far wider than the real one, as it is in PbTe and Bi₂Te₃.", "With spin–orbit coupling a gap in r²SCAN is usually too narrow, so it needn't be nearer the real one than the gap without."], "caution": "Some of these results are doubtful; see the notes after them.", "values": {"refractive_index_at_long_wavelengths": 4.89, "electronic_permittivity": 23.9, "refractive_index_at_589_nm": 5.03, "abbe_number": null, "onset_of_direct_absorption_at_1_per_μm_eV": 0.54, "onset_above_band_gap_eV": 0.46, "onset_of_direct_absorption_at_10_per_μm_eV": 1.12, "direct_absorption_at_589_nm_per_μm": 60, "efficiency_of_an_ideal_solar_cell_0.5_μm_thick_by_direct_absorption_percent": 0.1}, "structure": {"cell": {"a": 6.577}, "sites": [["Sc", "4a", 0, 0, 0], ["Au", "4c", 0.25, 0.25, 0.25], ["Pb", "4b", 0.5, 0.5, 0.5]], "relaxed_in": "r²SCAN", "starting_structure": "a calculated one, made by putting other elements into a structure from the Materials Project or the Crystallography Open Database and relaxing it with the learned potential PET-OMat"}, "ground_state": {"method": "r²SCAN", "program": "dft", "energy_above_hull_meV_per_atom": 0, "magnetic_order": "none"}, "notes_on_the_results": {"notes": ["Every transition is moved up by 0.23 eV, which without the coupling would make the least direct gap 0.54 eV, as in HSE06. The coupling narrows r²SCAN's least direct gap by 0.09 eV, to 0.23 eV, which the shift makes 0.46 eV. It narrows r²SCAN's band gap by 0.12 eV, and the same change turns the 0.20 eV in HSE06 into 0.08 eV.", "Up to 7 eV, the mean ε₂, smoothed by 0.1 eV, has peaks of 29 at 2.3 eV, 18 at 3.9 eV and 11 at 5.0 eV.", "Light of 589 nm lies above the direct gap, so the index there is the real part of a complex one, which we haven't tested and which can change fast with the wavelength. The index doesn't rise from 656 nm to 486, where it is 5.29 and 3.88, so it has no Abbe number.", "Sunlight (AM1.5G) offers 69.0 mA/cm² above the band gap of 0.08 eV, of which a film 500 nm thick on a mirror, with no reflection at its front, absorbs 64.7 by direct transitions. With only the radiative loss of a perfect absorber with that gap, a film's efficiency would be 0.1%. That is as uncertain as the absorption near the edge.", "Without the coupling, by the same functional and shift, absorption would reach 1 per μm at 0.60 eV, which is 0.40 eV above its band gap of 0.20 eV; at 589 nm the absorption would be 63 per μm and the index 5.11; a film's efficiency would be 1.3%.", "The shift exceeds the unshifted direct gap with the coupling, so the strength of the absorption near the edge is uncertain.", "The onsets share the error of HSE06's gap. In our tests on 27 semiconductors to which it gave under 1 eV, HSE06 missed the measured gap by 0.2 eV on average.", "The remaining notes are on the crystal's structure and ground state.", "Spin–orbit coupling takes the ground state's density of states at the Fermi level from 0.00 to 0.03 per eV per atom."]}, "run_times": {"this_property": ["r²SCAN single point (3 atoms, 5×5×5 k-mesh): 3 s on 4 vCPUs (AMD EPYC).", "HSE06 single point (3 atoms, 6×6×6 k-mesh): 7 s on 16 vCPUs (Intel Xeon).", "HSE06 single point with band energies (3 atoms, 6×6×6 k-mesh, bands at 2 k-points): 16 s on 16 vCPUs (AMD EPYC).", "r²SCAN+SOC single point with band energies (3 atoms, 6×6×6 k-mesh, with a search for the band edges over many further k-points): 10 s on 4 vCPUs (Intel Xeon).", "r²SCAN+SOC ground state and band symmetries (3 atoms, 6×6×6 k-mesh): 7 s on 16 vCPUs (Intel Xeon).", "r²SCAN+SOC single point with independent-particle optics (3 atoms, 7×7×7 k-mesh, 35×35×35 k-mesh for the optics, 82 bands): 93 s on 16 vCPUs (Intel Xeon).", "r²SCAN single point with independent-particle optics (3 atoms, 7×7×7 k-mesh, 35×35×35 k-mesh for the optics, 41 bands): 24 s on 16 vCPUs (Intel Xeon).", "r²SCAN single point with independent-particle optics (3 atoms, 432 k-points, 41 bands, k·p interpolation between the k-points): 26 s on 4 vCPUs (Intel Xeon).", "Together these used 42 vCPU-minutes."]}}